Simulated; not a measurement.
{"formula": "Zr2RuPdSb2", "space_group": "I-42d", "property": "Bader charges", "method": {"name": "r²SCAN, with Bader's analysis of the density", "program": "our DFT code", "known_error": "In our tests on over 100 crystals, our DFT code's and VASP's mean charges of an element differed by 0.01 e in the median, and by about 0.3 e at most, in perchlorates, where our DFT code's match a calculation with all the electrons."}, "notes": ["A Bader charge is not an oxidation state: in a salt it's usually smaller, and in an alloy it also counts how the atoms share the space.", "Our own script averages the atoms' charges, and gives any maximum of the density on a bond between two like atoms of a non-metal or metalloid to those atoms.", "The values leave out spin–orbit coupling."], "caution": "The crystal's structure or ground state is in some doubt; see the notes after the results.", "structure": {"cell": {"a": 6.336, "c": 12.638}, "sites": [["Zr", "8d", 0.2443, 0.25, 0.125], ["Ru", "4a", 0, 0, 0], ["Pd", "4b", 0, 0, 0.5], ["Sb", "8d", 0.7559, 0.25, 0.125]], "relaxed_in": "r²SCAN", "starting_structure": "a calculated one from the Open Quantum Materials Database"}, "values": {"mean_charges_e": {"Zr": 1.62, "Ru": -1.26, "Pd": -1.19, "Sb": -0.39}, "mean_basin_volumes_Å3": {"Zr": 15.2, "Ru": 21.9, "Pd": 21.8, "Sb": 26.4}}, "ground_state": {"method": "r²SCAN", "program": "our DFT code", "energy_above_hull_meV_per_atom": 0, "magnetic_order": "none"}, "notes_on_the_results": {"notes": ["The remaining notes are on the crystal's structure and ground state.", "Without spin–orbit coupling, a narrow gap in r²SCAN of a compound of Sb, Te, Hg or Tl can be too wide as well as too narrow."]}, "run_times": {"this_property": ["Our DFT code, r²SCAN single point with Bader charges (12 atoms, 147 k-points): 28 s on 4 vCPUs (AMD EPYC)."]}}